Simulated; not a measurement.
{"material": "amorphous Y₇₉Al₂₁ oxynitride with 7% N", "nominal_atomic_percent": {"Al": 8.57, "N": 4.14, "O": 55.03, "Y": 32.25}, "how_its_cells_were_made": "The learned potential PET-MAD-S 1.6 cooled 6 melts of about 98 atoms (starting temperature 3600 to 4100 K) at 78 to 91 K/ps, with its pressure corrected to DFT's, to 45% of their starting temperature, and then to 300 K in a few ps. VASP, in r²SCAN+rVV10 without spin, then relaxed each glass's atoms and volume at 0 K. Springs kept the hot anions from pairing. So fast a quench leaves more disorder than a real glass has, and the composition may really crystallise or unmix.", "cell": "Number 6 of 6. One cell's values scatter about the glass's.", "atoms_in_the_cell": {"Al": 8, "N": 4, "O": 54, "Y": 32}, "structure": {"method": "A learned potential's quench, last relaxed in r²SCAN+rVV10 by our DFT code.", "cubic_cell_side_angstrom": 11.079, "positions_angstrom": {"Al": [[0.17, 6.94, 5.16], [6.99, 9.48, 0.64], [5.51, 1.18, 5.11], [3.83, 8.95, 0.28], [5.24, 4.65, 5.23], [6.15, 6.01, 3.27], [3.86, 6.17, 0.68], [10.86, 3.79, 5.28]], "N": [[0.95, 7.08, 6.83], [2.14, 9.49, 10.87], [5.4, 6.73, 4.71], [10.76, 8.14, 1.63]], "O": [[9.17, 3.57, 4.98], [7.63, 11.06, 0.21], [3.39, 4.84, 4.98], [10.98, 4.37, 1.67], [6.44, 5.01, 6.59], [9.22, 3.84, 7.98], [5.38, 6.14, 1.68], [2.3, 6.22, 1.52], [1.6, 7.28, 4.11], [3.17, 3.1, 2.44], [8.01, 8.24, 0.06], [0.87, 2.71, 4.38], [11.05, 5.31, 4.44], [5.9, 0.33, 6.62], [9.31, 2.05, 2.42], [8.83, 1.28, 7.24], [3.81, 9.22, 5.51], [0.58, 3.76, 6.86], [9.39, 2.11, 10.1], [6.93, 9.09, 5.39], [0.25, 0.38, 1.38], [6.82, 5.7, 9.75], [5.29, 2.86, 5.86], [7.03, 9.36, 2.36], [3.95, 7.37, 10.52], [3.87, 8.9, 2.06], [6.52, 7.62, 7.8], [5.4, 9.65, 11.04], [9.17, 6.69, 7.34], [9.76, 7.9, 4.98], [10.73, 10.97, 9.15], [3.55, 1.26, 5.02], [7.89, 6.34, 2.93], [8.54, 9.58, 7.92], [10.93, 10.8, 5.83], [1.38, 5.65, 9.68], [2.22, 1.4, 7.42], [4.17, 4.63, 11.0], [5.45, 1.52, 1.53], [7.31, 1.45, 4.73], [3.8, 3.97, 7.91], [1.81, 9.67, 7.82], [1.01, 2.35, 9.92], [9.07, 10.57, 3.65], [1.79, 10.66, 3.58], [3.86, 7.39, 7.7], [3.74, 1.85, 10.02], [6.07, 4.27, 3.64], [5.36, 0.13, 3.68], [6.63, 2.02, 9.13], [10.81, 7.97, 9.49], [9.36, 5.64, 10.43], [7.5, 4.02, 1.06], [4.41, 10.78, 8.75]], "Y": [[2.15, 10.73, 5.88], [2.65, 3.76, 9.74], [10.98, 9.69, 11.06], [4.75, 1.79, 7.91], [7.54, 7.04, 5.92], [2.22, 0.22, 9.35], [0.13, 6.28, 0.37], [5.23, 5.84, 8.36], [2.63, 3.06, 6.01], [7.45, 0.68, 2.62], [3.12, 7.05, 5.68], [10.77, 2.29, 0.62], [7.46, 6.2, 0.65], [10.75, 9.1, 7.42], [9.0, 4.14, 2.85], [5.48, 0.72, 10.62], [8.05, 3.78, 9.82], [10.88, 0.69, 3.59], [5.32, 8.99, 3.82], [1.73, 8.66, 2.48], [5.23, 9.32, 7.26], [8.46, 0.33, 9.18], [1.77, 4.73, 3.07], [5.2, 3.63, 1.62], [9.05, 8.44, 3.01], [8.32, 7.56, 9.05], [8.33, 10.74, 5.8], [3.45, 0.93, 2.85], [7.71, 3.02, 6.42], [10.77, 2.05, 8.13], [2.13, 7.77, 8.99], [10.81, 5.57, 8.1]]}}, "density": {"method": "The volume that VASP's r²SCAN+rVV10 gave after the learned potential's quench.", "known_error": "It was 4% from the measured density (root mean square) in 45 oxide glasses and dense films.", "g_per_cm3": 4.86}, "thermal_conductivity": {"method": "Calculated by the harmonic theory of Allen and Feldman, in r²SCAN+rVV10 without spin, by our plane-wave PAW DFT code. That relaxed the cell's atoms again at its volume, to 0.003 eV/Å, and found its force constants by perturbation theory, at 500 eV and Γ. They were interpolated to 4×4×4 wavevectors, with the long-ranged forces of the Born charges. A mode's diffusivity sums its couplings to the others by the heat flux, and we gave that sum's delta function a Gaussian's standard deviation of 1.1 meV, which is four spacings of the lower half of the modes. The modes have Bose–Einstein statistics, and the structure is frozen at every temperature. Anharmonicity, the long free paths of sound waves, any electrons' heat and a film's interfaces are left out.", "known_error": "It usually reads low, and it failed its check on films. For about 55 bulk oxide glasses at room temperature, it gave a median 0.8 of the measured value, and 0.65 to 1.1 for eight in ten. About a quarter of those were measured as diffusivities, which we multiplied by our own heat capacities. For 19 oxide and nitride films the median was 0.8 too, but that range was 0.5 to 1.6, and it predicted the changes between one laboratory's films no better than assuming none. In–Zn and In–Ga–Zn oxides read 0.45 to 0.75, and no oxide of Hf or Zr could be checked. Other temperatures are nearly unchecked, and the cold values can be much lower still, as Si₃N₄'s was at 100 K.", "at_300_k_w_per_m_k": 0.916, "along_x_y_and_z_at_300_k_w_per_m_k": [0.909, 0.924, 0.914], "by_temperature_w_per_m_k": {"100 K": 0.483, "150 K": 0.662, "200 K": 0.782, "250 K": 0.862, "300 K": 0.916, "400 K": 0.98, "500 K": 1.01, "600 K": 1.04}}, "dielectric_response": {"method": "Perturbation theory in r²SCAN+rVV10 by our DFT code, on a shifted 2×2×2 mesh, with the ions' part from the harmonic modes at Γ. One soft mode can dominate that part in a cell.", "known_error": "These weren't themselves checked against measurements. In 356 oxide cells both constants were a median 2% above those of a method in VASP, whose static constant erred by about 25% against measured oxides. That one was 1.6 to 1.8 times too high for five of nine films with much La or Zr, and only 0.4 to 0.6 of the four highest measured constants, those of Nb₂O₅, SrTa₂O₆, LaLuO₃ and a bismuth borate.", "electronic_dielectric_constant": 3.94, "static_dielectric_constant": 18.0, "mean_born_charges_e": {"Al": 2.61, "N": -2.77, "O": -2.35, "Y": 3.66}}, "run_times": ["r²SCAN+rVV10 relaxation, perturbation theory with a field and Allen–Feldman sums in our DFT code (98 atoms): 509 s on 16 vCPUs (AMD EPYC)."]}